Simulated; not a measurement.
{"formula": "VMnPd14", "space_group": "P4/mmm", "property": "electric field gradients and quadrupole couplings", "method": {"name": "r²SCAN", "program": "our DFT code", "known_error": "In our tests on 74 crystals, none a known magnet or with a U, 83 quadrupole couplings lay typically 10% from the measured ones, but small ones can be far off, and in four salts with nearly degenerate d orbitals Fe's Mössbauer splittings were mostly 1.6 to 3 times too large."}, "notes": ["The gradients are for atoms at rest. Vzz is the tensor's principal value of largest size. A coupling is the size of eQVzz/h, for the isotope's tabulated quadrupole moment Q (Stone, IAEA, INDC(NDS)-0833, 2021). A site's number counts its element's sites in the structure's order.", "The gradients are those of the magnetic state, whose order, uneven filling of the orbitals or slight distortion can give a site a gradient or an asymmetry that the structure's symmetry forbids. Where it makes a site's atoms differ, the largest is given. An NQR line leaves out the hyperfine field of that order, which would split it.", "The remaining notes are on the crystal's structure and ground state.", "r²SCAN can give a metal moments that are too large, or that the real one lacks, and can choose the wrong order."], "caution": "Some of these results are doubtful; see the notes after them.", "structure": {"cell": {"a": 5.505, "c": 7.81}, "sites": [["V", "1a", 0, 0, 0], ["Mn", "1c", 0.5, 0.5, 0], ["Pd", "1b", 0, 0, 0.5], ["Pd", "1d", 0.5, 0.5, 0.5], ["Pd", "2e", 0, 0.5, 0.5], ["Pd", "2f", 0, 0.5, 0], ["Pd", "8r", 0.248, 0.248, 0.2432]], "relaxed_in": "r²SCAN", "starting_structure": "a calculated one from the Alexandria database"}, "values": {"sites": {"V": {"Vzz_1e21_V_per_m2": -0.64, "asymmetry": 0.0, "Vzz_axis": "along c", "isotope": "51V", "quadrupole_coupling_size_MHz": 0.808, "highest_NQR_line_MHz": 0.173}, "Mn": {"Vzz_1e21_V_per_m2": -0.2, "asymmetry": 0.0, "isotope": "55Mn", "quadrupole_coupling_size_MHz": 1.57, "highest_NQR_line_MHz": 0.47}, "Pd1": {"Vzz_1e21_V_per_m2": -2.72, "asymmetry": 0.0, "isotope": "105Pd", "quadrupole_coupling_size_MHz": 43.4, "highest_NQR_line_MHz": 13.0}, "Pd2": {"Vzz_1e21_V_per_m2": -3.24, "asymmetry": 0.0, "isotope": "105Pd", "quadrupole_coupling_size_MHz": 51.7, "highest_NQR_line_MHz": 15.5}, "Pd3": {"Vzz_1e21_V_per_m2": 0.54, "asymmetry": 0.29, "isotope": "105Pd", "quadrupole_coupling_size_MHz": 8.69, "highest_NQR_line_MHz": 2.57}, "Pd4": {"Vzz_1e21_V_per_m2": 4.56, "asymmetry": 0.79, "isotope": "105Pd", "quadrupole_coupling_size_MHz": 72.8, "highest_NQR_line_MHz": 19.9}, "Pd5": {"Vzz_1e21_V_per_m2": 2.82, "asymmetry": 0.21, "isotope": "105Pd", "quadrupole_coupling_size_MHz": 45.0, "highest_NQR_line_MHz": 13.4}}}, "ground_state": {"method": "r²SCAN", "program": "our DFT code", "energy_above_hull_meV_per_atom": 12, "magnetic_order": "ferrimagnetic"}, "notes_on_the_results": {"notes": ["At V, a coarser mesh of k-points changes the gradient by 13%.", "By Löwdin's projections, V's d orbitals hold 3.63 electrons, and dxy + dx²−y² − (dxz + dyz)/2 − dz² is −0.01, with z along the axis of Vzz. These counts move charge from anions to cations, so they compare only between sites with like neighbours, and to about 0.03 electron. A positive imbalance makes Vzz more positive, but uneven p orbitals, which aren't counted, often outweigh it.", "The gradient at Pd1, Pd2, Pd3, Pd4 and Pd5 is what is left of large parts that cancel. In our repeats of gradients over 0.3 × 10²¹ V/m² that passed our other checks, our DFT code's and VASP's sizes differed by over a quarter at 3 of 36 sites of Pd and 12 of 55 of Pt.", "At Mn, Pd1, Pd2, Pd3, Pd4 and Pd5, a coarser mesh of k-points may change the gradient by up to a quarter, or by 0.04 × 10²¹ V/m² where it is small."]}, "run_times": {"this_property": ["Our DFT code, r²SCAN single point with electric field gradients, 2 runs (16 atoms, spin-polarised): 85 s (392 k-points) and 3.5 min (768 k-points) on 16 vCPUs (Intel Xeon).", "Our DFT code, r²SCAN single point (16 atoms, 864 k-points, spin-polarised): 3.3 min on 16 vCPUs (Intel Xeon).", "Together these used 2.2 vCPU-hours."]}}